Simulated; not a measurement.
{"formula": "NH4SCN", "space_group": "P2_1/c", "property": "Bader charges", "method": {"name": "r²SCAN+rVV10, with Bader's analysis of the density", "program": "our DFT code", "known_error": "In our tests on over 100 crystals, our DFT code's and VASP's mean charges of an element differed by 0.01 e in the median, and by about 0.3 e at most, in perchlorates, where our DFT code's match a calculation with all the electrons."}, "notes": ["Sites are numbered by element in the order of the structure's list, and are given only where an element's atoms differ by 0.05 e or more.", "A Bader charge is not an oxidation state: in a salt it's usually smaller, and in an alloy it also counts how the atoms share the space.", "Our own script averages the atoms' charges, and gives any maximum of the density on a bond between two like atoms of a non-metal or metalloid to those atoms.", "The remaining notes are on the crystal's structure and ground state.", "A real form can lie above another if it is made at high pressure or temperature. DFT can also misrank two forms, as r²SCAN puts rutile above anatase, and hcp Co above bcc.", "In a crystal of molecules, the gap in r²SCAN+rVV10 was typically 35 to 45% narrower than by G₀W₀ in our tests."], "values": {"mean_charges_e": {"C": 0.54, "H": 0.49, "N": -1.31, "S": 0.12}, "charges_of_unlike_sites_e": {"N1": -1.44, "N2": -1.18}, "mean_basin_volumes_Å3": {"C": 11.9, "H": 2.8, "N": 18.5, "S": 29.8}}, "structure": {"cell": {"a": 4.028, "b": 6.985, "c": 13.074, "beta": 96.66}, "sites": [["C", "4e", 0.069, 0.1694, 0.1136], ["H", "4e", 0.3094, 0.5344, 0.0877], ["H", "4e", 0.3147, 0.736, 0.6292], ["H", "4e", 0.3795, 0.1125, 0.326], ["H", "4e", 0.4027, 0.1896, 0.4487], ["N", "4e", 0.1337, 0.2106, 0.5558], ["N", "4e", 0.4594, 0.6508, 0.1102], ["S", "4e", 0.0214, 0.505, 0.3056]], "relaxed_in": "r²SCAN+rVV10", "starting_structure": "a measured one from the Crystallography Open Database"}, "ground_state": {"method": "r²SCAN+rVV10", "program": "our DFT code", "energy_above_hull_meV_per_atom": 55, "magnetic_order": "none"}, "notes_on_the_results": {"notes": ["The remaining notes are on the crystal's structure and ground state.", "Another structure of this formula, a measured one (COD 8103728) in space group Pnma, made of separate CH₄N₂S molecules, lies 35 meV per atom below the crystal."]}, "run_times": {"this_property": ["Our DFT code, r²SCAN+rVV10 single point with Bader charges (32 atoms, 112 k-points): 18 s on 16 vCPUs (Intel Xeon)."]}}